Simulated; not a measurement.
{"formula": "ZnTe", "space_group": "F-43m", "property": "point defect", "of": {"defect": "Ni on Zn's site"}, "method": {"name": "r²SCAN+rVV10 supercell at one k-point, searched from several starting structures in PBEsol, corrected for its size, and set against HSE06's band edges", "program": "VASP 6.6.1, with our DFT code for the band edges and the permittivity, and pydefect 0.10.1 for the correction", "known_error": "Twenty-nine levels of Ti to Cu, nearly all in tetrahedral semiconductors, were 0.2 eV from measured ones on average, but both in gaps of over 3.5 eV were 0.8 too high; formation energies were 0.5 eV off for Schottky and Frenkel pairs, nearly all in halides, and a like calculation of neutral oxygen vacancies was 0.8 eV off."}, "notes": ["Charges from +2 to −2 were calculated, in a supercell of 54 atoms whose images lie 12.9 Å apart. There, at one mean-value k-point, away from Γ, VASP relaxed 21 defect structures with PBEsol, and then, with r²SCAN+rVV10, the best at each charge that the defect held. A relaxation stops, often at its first step in the second functional, once it is predicted to gain under 4 meV more in the first or 8 meV in the second, and that gain is counted. One that runs out of steps may have up to 50 meV left. The size correction (after Kumagai and Oba) uses a static permittivity of 10.3.", "The remaining notes are on the crystal's structure and ground state.", "The gap in r²SCAN+rVV10 is typically 20 to 30% too narrow, by our tests.", "With spin–orbit coupling a gap in r²SCAN+rVV10 is usually too narrow, so it needn't be nearer the real one than the gap without."], "caution": "Some of these results are doubtful; see the notes after them.", "structure": {"cell": {"a": 6.082}, "sites": [["Zn", "4a", 0, 0, 0], ["Te", "4c", 0.25, 0.25, 0.25]], "relaxed_in": "r²SCAN+rVV10", "starting_structure": "a calculated one from the Materials Project"}, "values": {"host_band_gap_eV": 2.32, "stable_charges": [0, -1, -2], "transition_levels": [{"charges": "0/-1", "above_valence_band_eV": 1.13, "below_conduction_band_eV": 1.19}, {"charges": "-1/-2", "above_valence_band_eV": 2.17, "below_conduction_band_eV": 0.15}], "formation_energy_with_fermi_level_at_valence_band_top_eV": {"+2": 1.55, "+1": 0.86, "0": 0.63, "-1": 1.76, "-2": 3.93}, "formation_energy_with_fermi_level_in_mid_gap_eV": 0.6, "growth_for_these_energies": {"favours_the_defect": "most", "chemical_potentials_from_elements_at_0_K_eV": {"Ni": 0.0, "Zn": -0.65}, "in_equilibrium_with": ["solid NiTe (structure by analogy)"]}, "unpaired_electrons": {"0": 2, "-1": 1, "-2": 0}, "capture_of_a_carrier": {"charge_before": 0, "captures": "electron", "zero_phonon_line_eV": 1.19, "relaxation_energy_eV": 0.18, "mean_phonon_energy_meV": 17, "huang_rhys_factor": 10.2, "classical_barrier_to_nonradiative_capture_eV": 1.46, "emission_peak_if_radiative_eV": 1.01, "emission_width_at_300_K_eV": 0.23}}, "ground_state": {"method": "r²SCAN+rVV10", "program": "our DFT code", "energy_above_hull_meV_per_atom": 0, "magnetic_order": "none"}, "notes_on_the_results": {"notes": ["Aligned by the mean electrostatic potential, HSE06's valence-band top lies 0.26 eV below r²SCAN+rVV10's, and its conduction-band bottom 0.22 eV above r²SCAN+rVV10's, whose gap is 1.84 eV with the supercell's settings. These values leave out spin–orbit coupling, which narrows the ground state's gap by 0.28 eV. Unless it is said below, a deep level stays put while those edges move, so its depth changes by that edge's shift.", "No positive state was found to be stable in the gap (though the crossing (+1/0) lies only 0.23 eV inside the valence band).", "At a charge of 0, with two unpaired electrons and 75% of the atoms' spin on one Ni, it has 4 Te at 2.56 to 2.59 Å, where Zn had 4 Te at 2.63 Å. At a charge of −1, with one unpaired electron and 87% of the atoms' spin on one Ni, it has 4 Te at 2.54 Å, where Zn had 4 Te at 2.63 Å. At a charge of −2, it has 4 Te at 2.45 Å, where Zn had 4 Te at 2.63 Å.", "At a charge of 0 the defect can capture an electron from the conduction-band bottom, which frees 1.19 eV. The atoms then move, by 2.4 amu^½ Å in mass-weighted distance, and give 0.18 eV to phonons, so the emission peaks at 1.01 eV. Of that relaxation, 0.06 eV is the correction for the cell's size, mostly for the ions' polarisation beyond it. The motion and its forces are only those within the cell. By the forces that set off that motion, the phonons' mean energy is 17 meV, and so the Huang–Rhys factor is 10. That makes the band 0.13 eV wide at half its height in the cold, and 0.23 eV at 300 K. The two states' parabolas cross 1.5 eV up, which is the classical barrier to capture without light. Any error in HSE06's gap passes into these energies. Stiff modes rule the phonons' mean energy, so the Huang–Rhys factor is a lower bound. This isn't the light of a transition within Ni's own d or f shells, which wasn't calculated. In our tests in GaN, this method's emission peaks were 0.15 to 0.9 eV too low.", "Where Ni has a partly filled d or f shell, its levels are less sure, since r²SCAN misplaces such a shell. That near the conduction-band bottom, and at so high a charge, (−1/−2) may not lie in the gap at all, given the error of the correction for the cell's size.", "With the Fermi level less than 0.56 eV below the conduction-band bottom its energy is below zero, so it would form until it had pushed the Fermi level back.", "At a charge of +2 and +1, where it isn't stable, the last carriers may be the band's own, which only so small a cell holds near the defect. The level (−1/−2) lies inside r²SCAN's own conduction band, and would leave the gap if it moved with that edge to HSE06's. An electron that might trap itself beside it wasn't sought. Only the nearest neighbours are listed, so longer bonds may be left out.", "The remaining notes are on the crystal's structure and ground state.", "The crystal's relaxation began in space group P3_1 with 6 atoms in the primitive cell, and ended within 0.03 Å of the higher symmetry of space group F-43m."]}, "run_times": {"this_property": ["Our DFT code, r²SCAN single point, 2 runs (2 atoms): 4 s (6×6×6 k-mesh) and 6 s (9×9×9 k-mesh) on 4 vCPUs.", "Our DFT code, r²SCAN single point with band energies, 3 runs (2 atoms): from 5 s (7×7×7 k-mesh, bands at 4 k-points) to 7 s (6×6×6 k-mesh, bands at 45 k-points) on 4 vCPUs (AMD EPYC), summing to 18 s.", "Our DFT code, HSE06 single point with band energies (2 atoms, 6×6×6 k-mesh, bands at 3 k-points): 13 s on 16 vCPUs (AMD EPYC).", "Our DFT code, r²SCAN DFPT Γ-point phonons, permittivity and Born charges with their ground state (2 atoms, 7×7×7 k-mesh, further k-points of its own for the field's response): 16 s on 4 vCPUs (AMD EPYC).", "pydefect, finite-size charge corrections, 25 runs: 2 to 4 s each on 4 vCPUs, summing to 56 s.", "Its runs, timed or not, include those on the perfect crystal, and any on an element, but not those behind its hull of competing phases."]}}